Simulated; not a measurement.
{"formula": "Sc2CF2", "space_group": "P-3m1", "property": "relaxed structure and formation energy", "method": {"name": "r²SCAN+rVV10", "program": "dft", "known_error": "On layered crystals in our tests, it missed measured formation enthalpies by 0.08 eV per atom and volumes by 1.9% on average; but in 131 F-rich crystals, r²SCAN+rVV10, mostly without a U, made every volume smaller than the measured one, by 6% on average. Its competing phases and elements may have used any of our builds. Put on one zero, their energies agreed within 0.13 meV per atom in nine of ten, but about one magnetic run in fifty ended in another state."}, "notes": ["A learned potential took the relaxation's first steps, and DFT finished it. No distortion of lower symmetry was looked for, except any that an order of spins or orbitals brings, so the crystal may be unstable against one.", "The hull is built from a list of measured and predicted phases of these elements, in the same method. Most of those were relaxed by a learned potential and then loosely by DFT, which in a few left the potential's cell as it was.", "In our tests the cohesive energies of 22 transition metals missed by 0.4 eV per atom on average, and a compound carries its elements' errors in proportion.", "Our list of phases has no other structure of this formula, so none was compared.", "The gap in r²SCAN+rVV10 is typically 20 to 30% too narrow, by our tests."], "structure": {"cell": {"a": 3.302, "c": 6.435}, "sites": [["Sc", "2d", "1/3", "2/3", 0.1954], ["C", "1a", 0, 0, 0], ["F", "2d", "1/3", "2/3", 0.6367]], "relaxed_in": "r²SCAN+rVV10", "before_relaxation": {"source": "a calculated one from the Open Quantum Materials Database", "space_group": "P-3m1", "cell": {"a": 3.264, "c": 6.661}, "sites": [["Sc", "2d", "1/3", "2/3", 0.1889], ["C", "1a", 0, 0, 0], ["F", "2d", "1/3", "2/3", 0.6439]]}}, "values": {"formation_energy_eV_per_atom": -2.732, "energy_above_hull_meV_per_atom": 0, "cohesive_energy_eV_per_atom": 6.31, "band_gap_eV": 1.24, "gap_is_direct": false, "least_direct_gap_eV": 1.7, "density_g_per_cm3": 3.82, "volume_Å3_per_atom": 12.15, "magnetic_order": "none", "dimensions_of_bonding": 3, "is_polar": false, "nearest_neighbours_Å": {"Sc–F": 2.19, "Sc–C": 2.28}, "neighbours": {"Sc": "3 F at 2.19 Å and 3 C at 2.28 Å [ScF₃C₃ octahedron, angles 85 to 98°; 1 more F at 2.84 Å]", "C": "6 Sc at 2.28 Å", "F": "3 Sc at 2.19 Å"}, "shortest_distances_of_other_pairs_Å": {"Sc–Sc": 3.16}, "lowest_mixture_of_other_formulas": [{"formula": "Sc3C2F", "space_group": "Immm", "share_of_atoms": 0.6, "formation_energy_eV_per_atom": -1.585, "structure_is_by_analogy": true}, {"formula": "ScF3", "space_group": "Pnma", "share_of_atoms": 0.4, "formation_energy_eV_per_atom": -4.28, "structure_is_from": "the Materials Project"}], "energy_above_that_mixture_meV_per_atom": -69}, "notes_on_the_results": {"notes": ["Through its 3 C and 3 F, Sc shares edges with 9 Sc, and corners with 3 Sc (Sc–C–Sc 180°).", "The strongest bonds, judged by their lengths, form layers, but the longer bonds between those, of which the shortest is Sc–F at 2.84 Å, add up to enough for the network to count as three-dimensional.", "The formation energy is relative to hcp Sc (ferromagnetic in r²SCAN+rVV10, unlike the real metal; the moments lower that metal by about 40 meV per Sc atom), graphite and F₂ molecules.", "The ScF₃ in the mixture lies 9 meV per atom below a measured form, which is in space group Pm-3m (COD 4127282).", "The relaxed crystal is itself among the listed phases, one from our own calculations.", "No moments survive from a start with parallel spins.", "The band gap is indirect, from Γ to M. The least direct gap lies at M."]}, "run_times": {"relaxation_and_ground_state": ["The learned potential PET-MAD, first guess at the structure, which DFT may not use (5 atoms): 12 s on 4 vCPUs (AMD EPYC).", "r²SCAN+rVV10 single point (5 atoms, 196 k-points, spin-polarised): 6 s on 4 vCPUs (AMD EPYC).", "r²SCAN+rVV10 relaxation, 3 runs (5 atoms): from 5 s (196 k-points, 9 steps) to 13 s (726 k-points, 7 steps) on 4 vCPUs (AMD EPYC), summing to 24 s.", "r²SCAN+rVV10 single point with band energies, 2 runs (5 atoms, 196 k-points): 4 s (bands at 22 k-points) and 6 s (bands at 132 k-points) on 4 vCPUs (AMD EPYC).", "Together these used 3.5 vCPU-minutes."]}}